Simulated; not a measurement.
{"formula": "FrRaNbS4", "space_group": "P2_1/m", "property": "electric field gradients and quadrupole couplings", "method": {"name": "r²SCAN+rVV10", "program": "dft", "known_error": "In our tests on 74 crystals, 83 quadrupole couplings of various elements lay typically 10% from the measured ones, and within 25% four times in five, though small ones can be far off."}, "notes": ["The gradients are for atoms at rest. Vzz is the tensor's principal value of largest size. A coupling is the size of eQVzz/h, for the isotope's tabulated quadrupole moment Q (Stone, IAEA, INDC(NDS)-0833, 2021). A site's number counts its element's sites in the structure's order.", "We haven't compared a gradient at Fr and Ra with measurement, so the known error doesn't cover it.", "The values leave out spin–orbit coupling.", "The remaining notes are on the crystal's structure and ground state.", "Nearly all the compounds of Fr and Ra from which the hull is built are copies of like elements' compounds, so a missing competing phase is likelier than usual.", "The gap in r²SCAN+rVV10 is typically 20 to 30% too narrow, by our tests."], "caution": "The crystal's structure or ground state is in some doubt; see the notes after the results.", "values": {"sites": {"Fr": {"Vzz_1e21_V_per_m2": 7.85, "asymmetry": 0.37}, "Ra": {"Vzz_1e21_V_per_m2": -17.8, "asymmetry": 0.67}, "Nb": {"Vzz_1e21_V_per_m2": -4.12, "asymmetry": 0.65, "Vzz_axis": "at 17° to its shortest bond (to S)", "isotope": "93Nb", "quadrupole_coupling_size_MHz": 31.9, "highest_NQR_line_MHz": 5.13}, "S1": {"Vzz_1e21_V_per_m2": -0.7, "asymmetry": 0.51, "isotope": "33S", "quadrupole_coupling_size_MHz": 1.17, "highest_NQR_line_MHz": 0.612}, "S2": {"Vzz_1e21_V_per_m2": 1.64, "asymmetry": 0.05, "isotope": "33S", "quadrupole_coupling_size_MHz": 2.76, "highest_NQR_line_MHz": 1.38}, "S3": {"Vzz_1e21_V_per_m2": -1.42, "asymmetry": 0.54, "isotope": "33S", "quadrupole_coupling_size_MHz": 2.38, "highest_NQR_line_MHz": 1.25}}}, "structure": {"cell": {"a": 6.85, "b": 7.118, "c": 10.125, "beta": 110.86}, "sites": [["Fr", "2e", 0.1394, 0.25, 0.4076], ["Ra", "2e", 0.2845, 0.25, 0.9754], ["Nb", "2e", 0.6642, 0.25, 0.7889], ["S", "2e", 0.8396, 0.25, 0.0298], ["S", "2e", 0.8942, 0.25, 0.6746], ["S", "4f", 0.5463, 0.0056, 0.2608]], "relaxed_in": "r²SCAN+rVV10", "starting_structure": "a guess, made by putting other elements into another crystal's structure, with its cell estimated from like compounds, by learned potentials and a fit to DFT's volumes"}, "ground_state": {"method": "r²SCAN+rVV10", "program": "dft", "energy_above_hull_meV_per_atom": 0, "magnetic_order": "none"}, "notes_on_the_results": {"notes": ["By Löwdin's projections, Nb's d orbitals hold 3.88 electrons, and dxy + dx²−y² − (dxz + dyz)/2 − dz² is −0.09, with z along the axis of Vzz. These counts move charge from anions to cations, so they compare only between sites with like neighbours, and to about 0.03 electron. A positive imbalance makes Vzz more positive, but uneven p orbitals, which aren't counted, often outweigh it.", "The remaining notes are on the crystal's structure and ground state.", "The crystal's relaxation moved far from the starting structure."]}, "run_times": {"this_property": ["r²SCAN+rVV10 single point with electric field gradients (14 atoms, 90 k-points): 19 s on 16 vCPUs (Intel Xeon).", "r²SCAN+rVV10 single point (14 atoms, 90 k-points): 25 s on 16 vCPUs (Intel Xeon).", "Together these used 12 vCPU-minutes."]}}